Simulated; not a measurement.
{"formula": "ZrNi2Al5", "space_group": "I4/mmm", "property": "relaxed structure and formation energy", "method": {"name": "r²SCAN", "program": "dft", "known_error": "On alloys and other crystals with few anions or none in our tests, it missed measured formation enthalpies by 0.05 eV per atom and volumes by 1.5% on average."}, "notes": ["A learned potential took the relaxation's first steps, and DFT finished it. No distortion of lower symmetry was looked for, except any that an order of spins or orbitals brings, so the crystal may be unstable against one.", "The hull is built from a list of measured and predicted phases of these elements, in the same method. Most of those were relaxed by a learned potential and then loosely by DFT, which in a few left the potential's cell as it was.", "In our tests the cohesive energies of 22 transition metals missed by 0.4 eV per atom on average, and a compound carries its elements' errors in proportion.", "The states at the Fermi level are averaged over about 0.1 eV.", "A label such as Al1 counts that element's sites, in the structure's order.", "The formation energy is relative to ω-Zr (lower in r²SCAN than its usual form), ferromagnetic fcc Ni and fcc Al.", "Our list of phases has no other structure of this formula, so none was compared."], "values": {"formation_energy_eV_per_atom": -0.624, "energy_above_hull_meV_per_atom": 3, "cohesive_energy_eV_per_atom": 4.74, "band_gap_eV": 0.0, "states_at_fermi_level_per_eV_per_atom": 0.29, "unenhanced_sommerfeld_coefficient_mJ_per_K2_per_mol_of_atoms": 0.68, "density_g_per_cm3": 4.93, "volume_Å3_per_atom": 14.46, "magnetic_order": "none", "dimensions_of_bonding": 3, "is_polar": false, "nearest_neighbours_Å": {"Ni–Al": 2.4, "Zr–Al": 2.83}, "neighbours": {"Zr": "12 Al (4 at 2.83 and 8 at 2.93 Å) [cuboctahedron]", "Ni": "8 Al (4 at 2.40 and 4 at 2.58 Å) and 4 Ni at 2.84 Å [distorted cuboctahedron]", "Al1": "4 Zr at 2.83 Å and 8 Al at 2.93 Å [cuboctahedron]", "Al2": "4 Ni (2 at 2.40 and 2 at 2.58 Å), 7 Al (4 at 2.83, 2 at 2.93 and 1 at 2.94 Å) and 2 Zr at 2.93 Å"}, "shortest_distances_of_other_pairs_Å": {"Zr–Ni": 3.47, "Zr–Zr": 4.0}, "lowest_mixture_of_other_formulas": [{"formula": "Ni2Al3", "space_group": "P-3m1", "share_of_atoms": 0.625, "formation_energy_eV_per_atom": -0.64, "structure_is_from": "the Materials Project"}, {"formula": "ZrAl2", "space_group": "P6_3/mmc", "share_of_atoms": 0.375, "formation_energy_eV_per_atom": -0.607, "structure_is_from": "the Materials Project"}], "energy_above_that_mixture_meV_per_atom": 3}, "structure": {"cell": {"a": 3.999, "c": 14.469}, "sites": [["Zr", "2a", 0, 0, 0], ["Ni", "4e", 0, 0, 0.2395], ["Al", "2b", 0, 0, 0.5], ["Al", "8g", 0, 0.5, 0.1483]], "relaxed_in": "r²SCAN", "before_relaxation": {"source": "a calculated one from the Materials Project", "space_group": "I4/mmm", "cell": {"a": 3.994, "c": 14.467}, "sites": [["Zr", "2a", 0, 0, 0], ["Ni", "4e", 0, 0, 0.2397], ["Al", "2b", 0, 0, 0.5], ["Al", "8g", 0, 0.5, 0.1482]]}}, "notes_on_the_results": {"notes": ["The relaxed crystal is itself among the listed phases, one from the Materials Project, and the Materials Project or the COD lists a sample in its space group.", "No lower state came from starting with parallel or opposed spins."]}, "run_times": {"relaxation_and_ground_state": ["r²SCAN single point, 11 runs: from 4 s (8 atoms, 576 k-points, light settings) to 95 s (16 atoms, 196 k-points, spin-polarised, light settings) on 4 vCPUs, summing to 5.8 min.", "r²SCAN single point (8 atoms, 800 k-points): 2 s on one H100 GPU.", "r²SCAN single point (16 atoms, 288 k-points, spin-polarised, light settings): 24 s on 16 vCPUs (Intel Xeon).", "r²SCAN relaxation (8 atoms, 400 k-points, 6 steps): 21 s on 4 vCPUs (Intel Xeon 6975P-C).", "r²SCAN single point with band energies (8 atoms, 400 k-points, bands at 172 k-points): 9 s on 4 vCPUs (AMD EPYC 9R45).", "Together these used 32 vCPU-minutes and 2 s of an H100."]}}